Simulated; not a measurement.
{"formula": "Hg2Ge2AsP3", "space_group": "C2", "property": "dielectric response", "method": {"name": "r²SCAN perturbation theory, at 0 K", "program": "dft", "known_error": "In our tests against measurements, in r²SCAN, electronic permittivities were typically 5% off (81 crystals)."}, "notes": ["The remaining notes are on the crystal's structure and ground state.", "The ground state's two gaps alone don't show whether spin–orbit coupling has inverted the bands."], "caution": "Some of these results are doubtful; see the notes after them.", "values": {"static_permittivity": null, "electronic_permittivity": null, "ionic_permittivity": null, "refractive_index": null, "principal_refractive_indices": null, "birefringence": null, "reflectance_below_the_gap": null, "electronic_polarisability_Å3_per_formula_unit": null, "static_permittivity_tensor": null, "electronic_permittivity_tensor": null, "born_charges_e": null, "infrared_active_frequencies_cm-1": null, "permittivity_that_each_adds": null, "other_optical_frequencies_cm-1": null, "highest_polar_longitudinal_frequency_cm-1": null}, "structure": {"cell": {"a": 12.421, "b": 5.773, "c": 5.803, "beta": 117.37}, "sites": [["Hg", "4c", 0.1303, 0, 0.8684], ["Ge", "4c", 0.1263, 0.4854, 0.38], ["As", "2a", 0, 0.7164, 0], ["P", "2b", 0, 0.2701, 0.5], ["P", "4c", 0.2494, 0.2365, 0.282]], "relaxed_in": "r²SCAN", "starting_structure": "a calculated one from the Open Quantum Materials Database"}, "ground_state": {"method": "r²SCAN", "program": "dft", "energy_above_hull_meV_per_atom": 22, "magnetic_order": "none"}, "notes_on_the_results": {"notes": ["The k-mesh may be coarse for the vibrations. It wasn't refined further, since a small error in their forces would change the static permittivity by under 4%.", "The numbers that follow are only as calculated, and are too unsure to count as results. In r²SCAN the gap is only 0.09 eV, under our limit of 0.1 eV, below which the response to a field may not be converged.", "Electronic permittivity ε∞, with the ions held: 16.42 along b, and from 16.13 to 19.25 in the plane of a and c, with a mean of 17.27. Well below the gap and above the vibrations, the mean gives a refractive index of 4.156, and the birefringence is 0.371. The least direct gap is only 0.09 eV in r²SCAN, whose gaps are usually too narrow, so the electronic permittivity and the figures that follow from it may be too large. In our tests r²SCAN's ε∞ was 7% above measurement in GaAs, but 29% in Cu₂O, whose band edge has d states.", "Born charges in e, as means over directions: Hg +2.57, Ge +2.13, As −1.99 (principal values −2.18, −2.04 and −1.75), P1 −2.50 (principal values −2.95, −2.40 and −2.16), P2 −2.45 (principal values −2.83, −2.45 and −2.07).", "Static permittivity, with the ions free and the cell held: 21.4 along b, and from 21.3 to 25.2 in the plane of a and c, with a mean of 22.6. Of the 5.37 that the ions add to the mean permittivity, 0.99 comes from the vibration at 53 cm⁻¹ (kinetic energy 41% Hg, 39% Ge and 10% As), 0.62 from that at 35 cm⁻¹ (83% Hg) and 0.61 from that at 94 cm⁻¹ (46% Ge, 36% Hg and 16% P). The polar vibrations' mean frequency, weighted by what each adds and taken over inverse squares, is 67 cm⁻¹.", "Optical vibrations at Γ, without the longitudinal shift, run from 35 to 371 cm⁻¹, and number 21. The lowest optical vibration's kinetic energy is 83% Hg, and the highest one's 78% P and 21% Ge. With the field that a long polar wave brings, the highest frequency in any direction is 380 cm⁻¹.", "Spin–orbit coupling may invert the bands, and these values, which leave it out, could then be far off.", "The remaining notes are on the crystal's structure and ground state.", "In r²SCAN, a gap as narrow as this crystal's is often half the real one, or less."]}, "run_times": {"this_property": ["r²SCAN DFPT Γ-point phonons, permittivity and Born charges with their ground state (8 atoms, 200 k-points, 7×7×7 k-mesh for the density and further k-points of its own for the field's response): 8.9 min on 4 vCPUs (AMD EPYC 9R45)."]}}